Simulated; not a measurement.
{"formula": "Zr5C4N", "space_group": "R-3m", "property": "electric field gradients and quadrupole couplings", "method": {"name": "r²SCAN", "program": "dft", "known_error": "In our tests on 74 crystals, 83 quadrupole couplings of various elements lay typically 10% from the measured ones, and within 25% four times in five, though small ones can be far off."}, "notes": ["The gradients are for atoms at rest. Vzz is the tensor's principal value of largest size. A coupling is the size of eQVzz/h, for the isotope's tabulated quadrupole moment Q (Stone, IAEA, INDC(NDS)-0833, 2021). A site's number counts its element's sites in the structure's order."], "values": {"sites": {"Zr1": {"Vzz_1e21_V_per_m2": 0.5, "asymmetry": 0.0, "isotope": "91Zr", "quadrupole_coupling_size_MHz": 2.14, "highest_NQR_line_MHz": 0.641}, "Zr2": {"Vzz_1e21_V_per_m2": 1.24, "asymmetry": 0.0, "isotope": "91Zr", "quadrupole_coupling_size_MHz": 5.29, "highest_NQR_line_MHz": 1.59}, "Zr3": {"Vzz_1e21_V_per_m2": 0.32, "asymmetry": 0.0, "isotope": "91Zr", "quadrupole_coupling_size_MHz": 1.36, "highest_NQR_line_MHz": 0.408}, "C1": {"Vzz_1e21_V_per_m2": 0.2, "asymmetry": 0.0}, "C2": {"Vzz_1e21_V_per_m2": 0.42, "asymmetry": 0.0}, "N": {"Vzz_1e21_V_per_m2": -0.94, "asymmetry": 0.0, "Vzz_axis": "along c", "isotope": "14N", "quadrupole_coupling_size_MHz": 0.467, "highest_NQR_line_MHz": 0.35}}}, "structure": {"cell": {"a": 3.319, "c": 40.554}, "sites": [["Zr", "3a", 0, 0, 0], ["Zr", "6c", 0, 0, 0.2007], ["Zr", "6c", 0, 0, 0.3996], ["C", "6c", 0, 0, 0.1017], ["C", "6c", 0, 0, 0.2995], ["N", "3b", 0, 0, 0.5]], "relaxed_in": "r²SCAN", "starting_structure": "a calculated one, made by putting other elements into a structure from the Materials Project or the Crystallography Open Database and relaxing it with the learned potential PET-OMat"}, "ground_state": {"method": "r²SCAN", "program": "dft", "energy_above_hull_meV_per_atom": 10, "magnetic_order": "none"}, "notes_on_the_results": {"notes": ["By Löwdin's projections, N's p orbital along the axis of Vzz holds 1.44 electrons, and the two across it 1.42 each on average. These counts move charge from anions to cations, so they compare only between sites with like neighbours, and to about 0.03 electron. In our tests an imbalance of under 0.2 electron followed the gradient poorly.", "At Zr1, Zr2, Zr3, C1 and C2, a coarser mesh of k-points may change the gradient by up to a quarter, or by 0.04 × 10²¹ V/m² where it is small.", "The remaining notes are on the crystal's structure and ground state.", "Another structure of this formula, one from Alexandria in space group Immm, lies 10 meV per atom below the crystal."]}, "run_times": {"this_property": ["r²SCAN single point with electric field gradients, 2 runs (10 atoms): 6 s (1,600 k-points) and 11 s (3,125 k-points) on 16 vCPUs (AMD EPYC).", "r²SCAN single point (10 atoms, 675 k-points): 15 s on 4 vCPUs (AMD EPYC).", "Together these used 5.5 vCPU-minutes."]}}